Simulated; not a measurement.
{"formula": "Hf3In", "space_group": "I4/mmm", "property": "plasma frequency and Fermi velocity", "method": {"name": "r²SCAN", "program": "The DFT code and BoltzTraP2 26.3.1", "known_error": "In our tests on 28 metals, its plasma frequencies missed the measured ones by 13% in the median and were mostly too high, most of all in the magnets Fe and FeSn, at 1.7 and 2.6 times the measured."}, "notes": ["BoltzTraP2 interpolated the bands from 264 irreducible k-points. The sums over the Fermi surface are at 300 K, without spin–orbit coupling. The plasma frequency is Drude's, unscreened. All electrons are taken to have one mean free path λ, which isn't calculated. Correlations that make electrons heavier are left out."], "values": {"plasma_frequency_eV": 3.66, "rms_fermi_velocity_1e5_m_per_s": 3.9, "resistivity_times_mean_free_path_1e-16_ohm_m2": 15.7, "lowest_plasma_frequency_eV": 2.34, "highest_plasma_frequency_eV": 4.17, "resistivity_times_mean_free_path_along_best_axis_1e-16_ohm_m2": 12.5, "resistivity_times_mean_free_path_along_worst_axis_1e-16_ohm_m2": 33.0}, "structure": {"cell": {"a": 4.315, "c": 9.355}, "sites": [["Hf", "2a", 0, 0, 0], ["Hf", "4d", 0, 0.5, 0.25], ["In", "2b", 0, 0, 0.5]], "relaxed_in": "r²SCAN", "starting_structure": "a calculated one from the Alexandria database"}, "ground_state": {"method": "r²SCAN", "program": "dft", "energy_above_hull_meV_per_atom": 0, "magnetic_order": "none"}, "notes_on_the_results": {"notes": ["The plasma frequency is 4.17 eV in the ab plane and 2.34 along c, with a root mean square of 3.66. On their own k-mesh, these sums have 0.73 states per eV and atom at the Fermi level.", "The resistivity times λ is 12.5 × 10⁻¹⁶ Ω m² in the ab plane and 33.0 along c, with a harmonic mean of 15.7."]}, "run_times": {"this_property": ["r²SCAN single point with band energies, 3 runs (4 atoms, 600 k-points): from 9 s (bands at 89 k-points) to 24 s (bands at 320 k-points) on 4 vCPUs (AMD EPYC), summing to 49 s.", "BoltzTraP2, band interpolation and Boltzmann transport, 2 runs (4 atoms): 5 s (4 bands, 89 irreducible k-points) and 6 s (5 bands, 264 irreducible k-points) on 4 vCPUs (AMD EPYC).", "Together these used 4.0 vCPU-minutes."]}}